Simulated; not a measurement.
{"formula": "LaMg3Pd2", "space_group": "C2/m", "property": "relaxed structure and formation energy", "method": {"name": "r²SCAN", "program": "dft", "known_error": "On alloys and other crystals with few anions or none in our tests, it missed measured formation enthalpies by 0.05 eV per atom and volumes by 1.5% on average. Its competing phases and elements may have used any of our builds. Put on one zero, their energies agreed within 0.13 meV per atom in nine of ten, but about one magnetic run in fifty ended in another state."}, "notes": ["A learned potential took the relaxation's first steps, and DFT finished it. No distortion of lower symmetry was looked for, except any that an order of spins or orbitals brings, so the crystal may be unstable against one.", "The hull is built from a list of measured and predicted phases of these elements, in the same method. Most of those were relaxed by a learned potential and then loosely by DFT, which in a few left the potential's cell as it was.", "In our tests the cohesive energies of 22 transition metals missed by 0.4 eV per atom on average, and a compound carries its elements' errors in proportion.", "The states at the Fermi level are averaged over about 0.1 eV.", "A label such as Mg1 counts that element's sites, in the structure's order.", "The formation energy is relative to double hcp La, hcp Mg and fcc Pd (ferromagnetic in r²SCAN, unlike the real metal; the moments lower that metal by about 10 meV per Pd atom)."], "values": {"formation_energy_eV_per_atom": -0.538, "energy_above_hull_meV_per_atom": 61, "cohesive_energy_eV_per_atom": 3.42, "band_gap_eV": 0.0, "states_at_fermi_level_per_eV_per_atom": 0.48, "unenhanced_sommerfeld_coefficient_mJ_per_K2_per_mol_of_atoms": 1.13, "density_g_per_cm3": 5.33, "volume_Å3_per_atom": 22.04, "magnetic_order": "none", "dimensions_of_bonding": 3, "is_polar": false, "nearest_neighbours_Å": {"Mg–Pd": 2.67, "La–Pd": 3.08}, "neighbours": {"La": "6 Pd (2 at 3.08, 2 at 3.15 and 2 at 3.43 Å) and 7 Mg at 3.51 to 3.65 Å", "Mg1": "3 Pd (2 at 2.67 and 1 at 2.70 Å), 7 Mg at 2.98 to 3.30 Å and 1 La at 3.51 Å", "Mg2": "4 Pd (1 at 2.71, 1 at 2.74 and 2 at 2.80 Å), 5 Mg (2 at 2.92, 2 at 2.98 and 1 at 3.04 Å) and 3 La (1 at 3.63 and 2 at 3.65 Å)", "Mg3": "3 Pd (2 at 2.71 and 1 at 2.72 Å), 5 Mg (1 at 3.04, 2 at 3.08 and 2 at 3.30 Å) and 3 La (1 at 3.59 and 2 at 3.63 Å)", "Pd1": "6 Mg at 2.70 to 2.80 Å and 2 La at 3.15 Å", "Pd2": "4 Mg (2 at 2.67, 1 at 2.71 and 1 at 2.72 Å), 1 Pd at 2.72 Å and 4 La (2 at 3.08 and 2 at 3.43 Å)"}, "lowest_mixture_of_other_formulas": [{"formula": "LaMg2Pd", "space_group": "Cmcm", "share_of_atoms": 0.667, "formation_energy_eV_per_atom": -0.54, "structure_is_from": "the Materials Project"}, {"formula": "MgPd", "space_group": "Pm-3m", "share_of_atoms": 0.333, "formation_energy_eV_per_atom": -0.717, "structure_is_from": "the Materials Project"}], "energy_above_that_mixture_meV_per_atom": 61}, "structure": {"cell": {"a": 16.845, "b": 4.212, "c": 8.731, "beta": 121.34}, "sites": [["La", "4i", 0.1396, 0, 0.2027], ["Mg", "4i", 0.0393, 0, 0.7028], ["Mg", "4i", 0.3191, 0, 0.0912], ["Mg", "4i", 0.3879, 0, 0.4899], ["Pd", "4i", 0.2053, 0, 0.7257], ["Pd", "4i", 0.4935, 0, 0.1491]], "relaxed_in": "r²SCAN", "before_relaxation": {"source": "a calculated one from the Alexandria database", "space_group": "C2/m", "cell": {"a": 16.99, "b": 4.147, "c": 8.886, "beta": 120.76}, "sites": [["La", "4i", 0.1367, 0, 0.191], ["Mg", "4i", 0.0373, 0, 0.6966], ["Mg", "4i", 0.3202, 0, 0.0934], ["Mg", "4i", 0.3793, 0, 0.4932], ["Pd", "4i", 0.2078, 0, 0.7312], ["Pd", "4i", 0.4956, 0, 0.1518]]}}, "notes_on_the_results": {"notes": ["Another structure of this formula, one from Alexandria in space group P6/mmm, lies 41 meV per atom below the crystal. That structure has a formation energy of −0.579 eV per atom and 21.3 Å³ per atom, and is listed with 18 atoms in its primitive cell. On its own mesh of k-points, that structure's gap is zero in r²SCAN.", "No lower state came from starting with parallel spins."]}, "run_times": {"relaxation_and_ground_state": ["The learned potential PET-MAD, first guess at the structure, which DFT may not use (12 atoms): 12 s on 4 vCPUs (AMD EPYC).", "r²SCAN single point, 2 runs (12 atoms): 9 s (40 k-points, spin-polarised) and 16 s (135 k-points, light settings) on 4 vCPUs.", "r²SCAN single point, 3 runs (12 atoms): from 10 s to 17 s (both of those: 135 k-points, spin-polarised, light settings) on 16 vCPUs (Intel Xeon), summing to 39 s.", "r²SCAN relaxation, 2 runs (12 atoms): 21 s (144 k-points, 8 steps) and 35 s (360 k-points, 5 steps) on 16 vCPUs (Intel Xeon).", "r²SCAN single point with band energies (12 atoms, 200 k-points, bands at 254 k-points): 54 s on 16 vCPUs (Intel Xeon).", "Together these used 42 vCPU-minutes."]}}